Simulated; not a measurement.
{"formula": "TaPd12Sn3", "space_group": "P4/mmm", "property": "Bader charges", "method": {"name": "r²SCAN, with Bader's analysis of the density", "program": "our DFT code", "known_error": "In our tests on over 100 crystals, our DFT code's and VASP's mean charges of an element differed by 0.01 e in the median, and by about 0.3 e at most, in perchlorates, where our DFT code's match a calculation with all the electrons."}, "notes": ["Sites are numbered by element in the order of the structure's list, and are given only where an element's atoms differ by 0.05 e or more.", "A Bader charge is not an oxidation state: in a salt it's usually smaller, and in an alloy it also counts how the atoms share the space.", "Our own script averages the atoms' charges, and gives any maximum of the density on a bond between two like atoms of a non-metal or metalloid to those atoms.", "Electrons between the atoms, as in an electride, count as an atom's unless the density has a maximum there.", "The values leave out spin–orbit coupling."], "structure": {"cell": {"a": 3.979, "c": 15.98}, "sites": [["Ta", "1a", 0, 0, 0], ["Pd", "1c", 0.5, 0.5, 0], ["Pd", "1d", 0.5, 0.5, 0.5], ["Pd", "2h", 0.5, 0.5, 0.2452], ["Pd", "4i", 0, 0.5, 0.1179], ["Pd", "4i", 0, 0.5, 0.3738], ["Sn", "1b", 0, 0, 0.5], ["Sn", "2g", 0, 0, 0.252]], "relaxed_in": "r²SCAN", "starting_structure": "a calculated one from the Alexandria database"}, "values": {"mean_charges_e": {"Ta": 1.65, "Pd": -0.34, "Sn": 0.83}, "charges_of_unlike_sites_e": {"Pd1": -0.44, "Pd2": -0.3, "Pd3": -0.32, "Pd4": -0.39, "Pd5": -0.3}, "mean_basin_volumes_Å3": {"Ta": 12.8, "Pd": 16.1, "Sn": 15.7}}, "ground_state": {"method": "r²SCAN", "program": "our DFT code", "energy_above_hull_meV_per_atom": 0, "magnetic_order": "none"}, "run_times": {"this_property": ["Our DFT code, r²SCAN single point with Bader charges (16 atoms, 864 k-points): 44 s on 16 vCPUs (Intel Xeon)."]}}